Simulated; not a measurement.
{"formula": "PtSnTe4", "space_group": "P2/m", "property": "plasma frequency and Fermi velocity", "method": {"name": "r²SCAN+rVV10", "program": "The DFT code and BoltzTraP2 26.3.1", "known_error": "In our tests on 28 metals, its plasma frequencies missed the measured ones by 13% in the median and were mostly too high, most of all in the magnets Fe and FeSn, at 1.7 and 2.6 times the measured."}, "notes": ["BoltzTraP2 interpolated the bands from 876 irreducible k-points. The sums over the Fermi surface are at 300 K, without spin–orbit coupling. The plasma frequency is Drude's, unscreened. All electrons are taken to have one mean free path λ, which isn't calculated. Correlations that make electrons heavier are left out."], "caution": "The crystal's structure or ground state is in some doubt; see the notes after the results.", "values": {"plasma_frequency_eV": 2.4, "rms_fermi_velocity_1e5_m_per_s": 5.21, "resistivity_times_mean_free_path_1e-16_ohm_m2": 48.0, "lowest_plasma_frequency_eV": 2.13, "highest_plasma_frequency_eV": 2.72, "resistivity_times_mean_free_path_along_best_axis_1e-16_ohm_m2": 37.8, "resistivity_times_mean_free_path_along_worst_axis_1e-16_ohm_m2": 56.3}, "structure": {"cell": {"a": 7.093, "b": 4.107, "c": 5.828, "beta": 91.1}, "sites": [["Pt", "1a", 0, 0, 0], ["Sn", "1e", 0.5, 0.5, 0], ["Te", "2m", 0.3141, 0, 0.2809], ["Te", "2n", 0.1399, 0.5, 0.7507]], "relaxed_in": "r²SCAN+rVV10", "starting_structure": "a calculated one from the Open Quantum Materials Database"}, "ground_state": {"method": "r²SCAN+rVV10", "program": "dft", "energy_above_hull_meV_per_atom": 21, "magnetic_order": "none"}, "notes_on_the_results": {"notes": ["The plasma frequency is 2.72 eV at 3° from the normal to the ab plane, 2.30 along b and 2.13 at 3° from a, with a root mean square of 2.40. On their own k-mesh, these sums have 0.23 states per eV and atom at the Fermi level.", "The resistivity times λ is 37.8 × 10⁻¹⁶ Ω m² at 6° from the normal to the ab plane, 54.6 along b and 56.3 at 6° from a, with a harmonic mean of 48.0.", "The remaining notes are on the crystal's structure and ground state.", "The crystal's relaxation moved far from the starting structure."]}, "run_times": {"this_property": ["r²SCAN+rVV10 single point with band energies, 5 runs (6 atoms, 280 k-points): from 9 s (bands at 124 k-points) to 21 s (bands at 876 k-points) on 16 vCPUs (Intel Xeon), summing to 68 s.", "BoltzTraP2, band interpolation and Boltzmann transport, 3 runs (6 atoms, 5 bands): from 4 s (124 irreducible k-points) to 5 s (876 irreducible k-points) on 4 vCPUs (AMD EPYC), summing to 13 s.", "Together these used 19 vCPU-minutes."]}}